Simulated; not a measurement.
{"formula": "Rb2Sn2Te3", "space_group": "C2/c", "property": "Bader charges", "method": {"name": "r²SCAN+rVV10, with Bader's analysis of the density", "program": "our DFT code", "known_error": "In our tests on over 100 crystals, our DFT code's and VASP's mean charges of an element differed by 0.01 e in the median, and by about 0.3 e at most, in perchlorates, where our DFT code's match a calculation with all the electrons."}, "notes": ["Sites are numbered by element in the order of the structure's list, and are given only where an element's atoms differ by 0.05 e or more.", "A Bader charge is not an oxidation state: in a salt it's usually smaller, and in an alloy it also counts how the atoms share the space.", "Our own script averages the atoms' charges, and gives any maximum of the density on a bond between two like atoms of a non-metal or metalloid to those atoms.", "The values leave out spin–orbit coupling.", "The remaining notes are on the crystal's structure and ground state.", "Without spin–orbit coupling, a narrow gap in r²SCAN+rVV10 of a compound of Sb, Te, Hg or Tl can be too wide as well as too narrow."], "structure": {"cell": {"a": 13.722, "b": 9.833, "c": 8.413, "beta": 104.21}, "sites": [["Rb", "8f", 0.0991, 0.2015, 0.0481], ["Sn", "8f", 0.1731, 0.4301, 0.5334], ["Te", "4e", 0, 0.484, 0.25], ["Te", "8f", 0.1691, 0.1579, 0.6533]], "relaxed_in": "r²SCAN+rVV10", "starting_structure": "a calculated one from the Open Quantum Materials Database"}, "values": {"mean_charges_e": {"Rb": 0.79, "Sn": 0.57, "Te": -0.91}, "charges_of_unlike_sites_e": {"Te1": -0.86, "Te2": -0.93}, "mean_basin_volumes_Å3": {"Rb": 30.3, "Sn": 30.8, "Te": 49.7}}, "ground_state": {"method": "r²SCAN+rVV10", "program": "our DFT code", "energy_above_hull_meV_per_atom": 57, "magnetic_order": "none"}, "run_times": {"this_property": ["Our DFT code, r²SCAN+rVV10 single point with Bader charges (14 atoms, 80 k-points): 16 s on 16 vCPUs (Intel Xeon)."]}}